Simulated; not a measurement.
{"formula": "Rh10As4P", "space_group": "R-3m", "property": "optical response and colour of a metal", "method": {"name": "r²SCAN", "program": "dft", "known_error": "In our tests on 21 metals, its reflectance near 633 nm missed the measured one by 4 percentage points in the median, but by 19 to 28 in copper, TiN and AuAl₂, and in an earlier test by 38 in VN."}, "notes": ["The spectrum is that of independent particles, without local fields or spin–orbit coupling. The free electrons' damping isn't calculated, but taken as 0.1 eV. The transitions between bands are smeared by 0.1 eV, and their lifetimes, which would smooth peaks and dips, are left out.", "A reflectance is a flat surface's at normal incidence, and the colour is that of its mirror reflection in daylight. They and ε are means over polarisations. The film is free-standing and has that mean ε, and the sunlight is AM1.5G. The sphere is far smaller than the wavelength, and a value for a range is a mean over photon energy. The dip is the lowest clear local minimum from 390 to 750 nm, and its place is only rough.", "The lowest plasmon is taken as the first energy at which ε₁ rises through zero with an ε₂ under 2, or under 5 if that zero is sharp. The strongest peak of energy loss can lie far higher. Over 8 eV ε₁ often grazes zero, so the plasmon can be many eV wide, and another zero could have counted. Its energy hasn't been tested against measurement."], "structure": {"cell": {"a": 3.999, "c": 48.976}, "sites": [["Rh", "6c", 0, 0, 0.0476], ["Rh", "6c", 0, 0, 0.1499], ["Rh", "6c", 0, 0, 0.2513], ["Rh", "6c", 0, 0, 0.3484], ["Rh", "6c", 0, 0, 0.4492], ["As", "6c", 0, 0, 0.2005], ["As", "6c", 0, 0, 0.3987], ["P", "3a", 0, 0, 0]], "relaxed_in": "r²SCAN", "starting_structure": "a calculated one from the Materials Project"}, "values": {"unscreened_plasma_energy_of_free_electrons_eV": 5.94, "least_unscreened_plasma_energy_over_polarisations_eV": 5.6, "polarisation_of_plasmon_and_onset": "none, as they are those of the mean ε", "lowest_plasmon_eV": 12.85, "interband_onset_eV": null, "reflectance_percent": {"450 nm": 40, "550 nm": 50, "633 nm": 49, "650 nm": 49}, "permittivity_at_633_nm": {"ε1": 1.2, "ε2": 16}, "dip_in_reflectance": {"wavelength_nm": 440, "reflectance_percent": 37}, "interband_ε2": {"0.5 eV": 20, "0.75 eV": 14, "1 eV": 15, "1.25 eV": 15, "1.5 eV": 14, "2 eV": 16, "3 eV": 10, "5 eV": 11}, "colour_CIELAB": {"L*": 76, "a*": -7, "b*": 7, "C*": 10}, "sunlight_absorbed_by_an_opaque_piece_percent": 42, "daylight_through_a_10_nm_film_percent": 26, "width_of_hyperbolic_range_eV": 0.0, "absorption_of_a_small_sphere_in_water_um2_per_um3": {"400 to 700 nm": 18, "700 to 1350 nm": 7.8}, "mean_interband_ε2_from_800_to_2500_nm": 15}, "ground_state": {"method": "r²SCAN", "program": "dft", "energy_above_hull_meV_per_atom": 5, "magnetic_order": "none"}, "notes_on_the_results": {"notes": ["The free electrons' plasma energy is 5.94 eV (6.1 across c and 5.6 along c). The mean ε₁ first rises through zero at 1.67 eV, but with an ε₂ of 16 that is too damped to count as a plasmon. The lowest zero that is sharp, or has little loss, is the plasmon at 12.85 eV.", "Up to 8 eV, the mean ε₂ of the transitions between bands has local peaks of 18 at 2.3 eV, 14 at 3.5 eV and 13 at 4.5 eV. It is already over 1 at 0.3 eV, the lowest energy that is looked at, so no onset is given. A clear window, in which it stays under 1 just above the plasmon, is looked for only where the plasmon lies under 5 eV.", "Between 0.5 and 5 eV, a small sphere of it in water absorbs with its most prominent peak at 4.04 eV, where its cross-section for each volume is 38 μm² per μm³ and ε is 0.78 + 9.3i. By 5 eV that cross-section has risen further, to 47. The sphere's plasmon needs ε₁ near −3.5 and a small ε₂.", "From 3.80 eV to 3.88 eV, ε₁ is negative for one polarisation and positive for another. But to count as hyperbolic it has to be larger in size than ε₂ in both, and no such range is 0.05 eV wide. Within that stretch it comes nearest at 3.84 eV, where ε is −0.04 + 11i across c and 0.21 + 11i along c."]}, "run_times": {"this_property": ["r²SCAN single point with independent-particle optics (15 atoms, 289 k-points, 239 bands, k·p interpolation between the k-points): 4.1 min on 4 vCPUs (AMD EPYC)."]}}